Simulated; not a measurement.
{"material": "amorphous Sb₂₉Ge₂₈Si₆S₃₇", "family": "selector and phase-change alloys", "design": {"base": "S", "second": "Ge", "second_percent": 28, "third": "Si", "third_percent": 6, "fourth": "Sb", "fourth_percent": 29}, "nominal_atomic_percent": {"Ge": 28.0, "S": 37.0, "Sb": 29.0, "Si": 6.0}, "method": "One cell of this glass, which learned potentials quenched from the melt and DFT then relaxed. One cell's values scatter about the glass's. The melts were cooled under a load, which was chosen to bring six trial glasses near their measured densities. So fast a quench leaves more disorder than a real glass has, and the composition may really crystallise or unmix. The cells were relaxed in r²SCAN+rVV10 at one k-point, without spin, first by VASP and then more tightly by our DFT code, which moved this cell's atoms by up to 0.55 Å. The density, the neighbours, the spectrum and HSE06's levels are our DFT code's, of the cells as it left them. The moduli, the formation energy and any dielectric constant are VASP's, of the cells as VASP had left them. A cell counts as relaxed if no force is over 0.15 eV/Å. A learned potential proposes how the ions follow a strain or a field, and directions in which it slides are pinned. That can leave one cell's modulus a fifth too high. The moduli are Voigt's averages, an upper bound. Neighbours are counted within 0.4 Å of the sum of their covalent radii but not across four-membered rings, and their means are over the atoms. The mean bond length averages each kind of bond's median. The formation energy is from the elements' crystals and molecules, whose runs had their own cutoff and k-meshes, with no correction. The electrons' responses are plain r²SCAN's. The spectrum is our DFT code's, of independent electrons on a 2×2×2 mesh, with the empty bands raised by HSE06's shift. Tauc's line is fitted where α is 100,000 to 400,000 per cm. The index is at 1550 nm, from that spectrum alone. The index leaves out the defects' absorption, below the Tauc gap or under 0.25 eV in r²SCAN. From that cut up to the foot of the range of Tauc's fit, or to 0.2 eV above the cut if that is higher, ε₂ is capped by a curve of Tauc's form, (1 − cut/E)², which is scaled to meet the spectrum there, so that ε₂ falls to zero with no step. That shape is a choice. The cut, and the share of ε₂ that the cap keeps, are the whole glass's. A nearly gapless cell's index can be a fifth from the others'. In plain r²SCAN this cell's gap is 0.58 eV at Γ, but 0.45 eV on the spectrum's mesh, so a gap at Γ overstates its band gap.", "check_against_measurements": {"summary": "Against measurements on chalcogenide films and glasses, this method's mean error, and its root-mean-square error in a change, were: density 3% low and 4% (32 cases, and 1 with no value); Young's modulus 14% low and 20% (32 cases); index 7% high and 11% (18 cases); dielectric constant κ 4% high and 24% (8 cases, and 2 with no value); Tauc gap 22% low and 29% (27 cases). Over amorphous materials of all sorts, they were 1% high and 2% for 50 bond lengths, and 1% high and 13% for 53 coordination numbers. Between like materials the Tauc gap did no better than predicting no change. There were too few cases to judge dielectric constant κ. No formation energy or thermal conductivity was compared. The check didn't have the cap on the spectrum, or our DFT code's relaxation, spectra and levels, so the errors with those are untested.", "properties": {"density": {"bar": "met", "least_change_taken_as_resolved": "10%"}, "Young's modulus": {"bar": "missed, with an error in a change of 20%, against a bar of 13% and 44% for predicting no change", "least_change_taken_as_resolved": "22%"}, "refractive index": {"bar": "missed, with an error in a change of 11%, against a bar of 3.5% and 22% for predicting no change", "least_change_taken_as_resolved": "13%"}, "mean bond length": {"bar": "missed, with an error in a change of 2.7% among films, against a bar of 2% and 22% for predicting no change", "least_change_taken_as_resolved": "4%"}, "mean coordination number": {"bar": "missed, with an error in a change of 13% (15% among films), against a bar of 10% and 69% for predicting no change", "least_change_taken_as_resolved": "17%"}}, "failed": {"Tauc gap, between like materials": "an error in a change of 29%, against a bar of 9% and 24% for predicting no change"}}, "atoms_in_the_cell": {"Ge": 27, "S": 36, "Sb": 28, "Si": 6}, "density_g_per_cm3": 4.24, "youngs_modulus_gpa": null, "mean_coordination": 2.99, "mean_bond_length_angstrom": 2.487, "formation_energy_ev_per_atom": -0.147, "refractive_index": 3.851, "tauc_gap_ev": 0.556, "bulk_modulus_gpa": null, "shear_modulus_gpa": null, "hse06_gap_between_levels_at_gamma_ev": 0.837, "failures": ["It gave no response to a field. As VASP had left it, its ε∞ was very uneven or far too large, as a level in the gap can make it, and is left out."], "structure_from_the_learned_potential": {"cubic_cell_side_angstrom": 13.783, "positions_angstrom": {"Ge": [[12.156, 4.402, 6.58], [5.792, 10.829, 6.668], [11.721, 11.226, 6.791], [6.399, 0.455, 13.028], [12.726, 8.905, 9.413], [2.271, 4.999, 7.847], [7.959, 10.341, 3.33], [5.699, 10.673, 4.196], [9.55, 11.323, 1.562], [6.742, 6.623, 10.571], [1.873, 0.738, 2.129], [4.551, 13.161, 8.954], [5.985, 8.859, 8.115], [12.516, 10.65, 4.452], [6.733, 1.522, 4.551], [0.913, 5.75, 12.018], [0.042, 3.64, 1.032], [1.312, 6.415, 9.655], [3.491, 11.386, 1.324], [2.555, 8.519, 9.282], [1.487, 5.572, 1.534], [7.275, 7.894, 0.415], [1.125, 10.316, 4.653], [13.768, 7.558, 1.558], [2.868, 12.756, 13.128], [2.577, 12.236, 5.245], [0.857, 9.79, 8.063]], "S": [[9.673, 5.309, 4.125], [2.543, 11.503, 11.305], [11.203, 2.505, 4.457], [8.118, 2.635, 6.137], [12.148, 12.338, 2.979], [8.34, 10.156, 13.607], [6.719, 13.032, 1.19], [9.046, 10.215, 5.327], [5.13, 9.973, 0.664], [3.175, 2.319, 0.937], [0.877, 8.614, 6.105], [7.982, 2.56, 2.79], [7.982, 13.207, 4.174], [0.881, 13.496, 0.187], [11.023, 9.464, 1.261], [10.481, 13.126, 6.609], [13.166, 5.343, 4.667], [4.034, 7.787, 7.74], [2.493, 0.377, 9.475], [5.379, 6.331, 1.435], [0.083, 2.06, 2.588], [7.3, 12.284, 7.533], [5.186, 1.246, 7.698], [5.929, 5.599, 4.633], [12.937, 6.695, 9.038], [4.522, 8.711, 4.018], [11.755, 4.552, 1.486], [0.266, 3.442, 7.652], [7.86, 8.011, 2.822], [2.674, 5.99, 13.439], [6.234, 12.279, 11.81], [10.001, 7.486, 7.463], [2.641, 5.281, 3.413], [13.297, 9.278, 11.594], [3.679, 11.597, 7.185], [3.268, 3.705, 9.501]], "Sb": [[12.598, 13.297, 11.075], [1.982, 2.503, 6.104], [11.752, 8.262, 3.311], [10.156, 11.86, 11.231], [6.696, 4.66, 12.356], [4.8, 4.275, 2.817], [9.024, 5.925, 13.495], [10.849, 13.5, 13.458], [9.339, 7.248, 10.978], [6.17, 9.217, 10.761], [8.752, 0.49, 10.121], [11.32, 3.309, 11.699], [10.288, 9.67, 8.574], [7.656, 7.216, 6.736], [1.454, 9.792, 2.032], [3.41, 9.196, 11.675], [0.533, 0.044, 5.645], [4.385, 12.853, 3.384], [6.202, 5.302, 8.359], [0.015, 12.338, 8.086], [10.311, 4.953, 9.587], [3.862, 1.418, 12.553], [12.616, 7.25, 12.851], [12.997, 11.39, 0.873], [7.847, 3.515, 9.921], [0.364, 3.15, 12.191], [11.357, 1.528, 9.474], [8.793, 1.681, 12.743]], "Si": [[9.136, 3.237, 4.414], [8.678, 12.269, 5.901], [6.57, 11.346, 13.685], [5.886, 7.242, 3.312], [11.575, 4.456, 3.603], [3.289, 1.954, 8.305]]}}, "structure_relaxed_by_dft": {"cubic_cell_side_angstrom": 13.788, "positions_angstrom": {"Ge": [[12.068, 3.843, 6.537], [5.775, 10.859, 6.599], [11.727, 11.254, 6.799], [6.335, 0.592, 12.96], [12.819, 8.972, 9.432], [2.298, 5.055, 7.875], [7.949, 10.327, 3.309], [5.688, 10.68, 4.144], [9.507, 11.409, 1.576], [6.911, 6.72, 10.514], [1.738, 0.618, 2.207], [4.545, 13.133, 9.105], [6.05, 8.875, 7.999], [12.486, 10.689, 4.456], [6.585, 1.369, 4.771], [0.982, 5.741, 12.035], [0.129, 3.654, 1.052], [1.389, 6.491, 9.681], [3.45, 11.483, 1.291], [2.654, 8.58, 9.253], [1.513, 5.639, 1.555], [7.16, 7.899, 0.374], [1.079, 10.345, 4.655], [13.766, 7.589, 1.518], [2.823, 12.836, 13.096], [2.597, 12.206, 5.219], [0.926, 9.883, 8.078]], "S": [[9.495, 5.195, 3.885], [2.57, 11.499, 11.303], [10.832, 2.249, 3.888], [8.107, 2.643, 6.081], [12.144, 12.373, 2.966], [8.237, 10.163, 13.633], [6.651, 13.141, 1.134], [9.041, 10.2, 5.335], [5.062, 10.048, 0.633], [3.429, 2.033, 1.286], [0.877, 8.651, 6.132], [7.393, 2.545, 2.825], [8.011, 13.236, 4.141], [0.799, 13.573, 0.159], [10.98, 9.497, 1.251], [10.472, 13.147, 6.608], [12.948, 4.98, 4.735], [4.105, 7.744, 7.728], [2.543, 0.459, 9.638], [5.34, 6.146, 1.552], [0.109, 2.14, 2.654], [7.28, 12.31, 7.479], [5.328, 1.297, 8.048], [5.827, 5.733, 4.812], [13.045, 6.781, 8.994], [4.458, 8.776, 3.913], [11.844, 4.633, 1.388], [0.315, 3.426, 7.72], [7.8, 8.011, 2.794], [2.73, 6.05, 13.467], [6.185, 12.361, 11.8], [10.129, 7.439, 7.481], [2.505, 5.636, 3.536], [13.48, 9.284, 11.602], [3.688, 11.641, 7.176], [3.336, 3.822, 9.584]], "Sb": [[12.54, 13.017, 11.017], [2.09, 2.481, 6.217], [11.73, 8.309, 3.265], [10.019, 11.69, 11.184], [6.751, 4.705, 12.262], [4.585, 4.331, 3.158], [9.02, 5.974, 13.516], [10.813, 13.384, 13.367], [9.534, 7.277, 11.037], [6.346, 9.355, 10.599], [8.767, 0.42, 10.129], [11.446, 3.124, 11.762], [10.33, 9.646, 8.582], [7.799, 7.233, 6.664], [1.427, 9.829, 2.028], [3.616, 9.239, 11.607], [0.618, 0.074, 5.643], [4.388, 12.86, 3.379], [6.409, 5.32, 8.317], [0.035, 12.396, 8.062], [10.551, 4.946, 9.712], [3.675, 1.597, 12.674], [12.664, 7.273, 12.812], [13.005, 11.428, 0.85], [8.054, 3.558, 9.909], [0.542, 3.085, 12.22], [11.426, 1.375, 9.489], [8.886, 1.682, 12.738]], "Si": [[8.883, 3.152, 4.193], [8.682, 12.271, 5.869], [6.507, 11.434, 13.679], [5.827, 7.242, 3.323], [11.388, 4.275, 3.458], [3.396, 2.021, 8.47]]}}, "structure_as_vasp_had_left_it": {"cubic_cell_side_angstrom": 13.796, "positions_angstrom": {"Ge": [[12.093, 4.241, 6.479], [5.776, 10.852, 6.609], [11.713, 11.219, 6.81], [6.301, 0.637, 12.964], [12.802, 8.921, 9.425], [2.258, 5.013, 7.806], [7.967, 10.375, 3.312], [5.698, 10.716, 4.149], [9.551, 11.46, 1.581], [6.878, 6.735, 10.568], [1.769, 0.64, 2.218], [4.544, 13.117, 9.085], [6.03, 8.87, 8.021], [12.48, 10.656, 4.454], [6.68, 1.493, 4.717], [0.96, 5.663, 12.008], [0.122, 3.589, 1.035], [1.365, 6.425, 9.651], [3.455, 11.496, 1.296], [2.628, 8.533, 9.28], [1.517, 5.574, 1.529], [7.165, 7.931, 0.389], [1.071, 10.302, 4.658], [13.794, 7.556, 1.506], [2.818, 12.842, 13.101], [2.578, 12.172, 5.229], [0.913, 9.846, 8.089]], "S": [[9.6, 5.304, 3.927], [2.537, 11.489, 11.318], [11.093, 2.486, 4.32], [8.136, 2.737, 6.153], [12.162, 12.353, 2.963], [8.249, 10.248, 13.645], [6.636, 13.203, 1.147], [9.019, 10.202, 5.362], [5.09, 10.079, 0.655], [3.322, 2.144, 1.212], [0.869, 8.61, 6.143], [7.752, 2.557, 2.842], [7.993, 13.245, 4.2], [0.805, 13.56, 0.195], [10.992, 9.518, 1.209], [10.47, 13.127, 6.638], [13.098, 5.276, 4.621], [4.092, 7.72, 7.748], [2.528, 0.424, 9.605], [5.339, 6.288, 1.489], [0.047, 2.072, 2.637], [7.281, 12.284, 7.537], [5.29, 1.257, 7.965], [5.88, 5.705, 4.731], [13.014, 6.719, 8.979], [4.484, 8.784, 3.961], [11.814, 4.528, 1.376], [0.268, 3.388, 7.572], [7.822, 8.054, 2.804], [2.715, 5.982, 13.435], [6.141, 12.394, 11.827], [10.094, 7.403, 7.521], [2.592, 5.492, 3.477], [13.482, 9.216, 11.593], [3.672, 11.605, 7.188], [3.281, 3.77, 9.521]], "Sb": [[12.557, 13.034, 10.989], [2.084, 2.422, 6.136], [11.719, 8.288, 3.215], [10.037, 11.685, 11.194], [6.688, 4.716, 12.327], [4.716, 4.326, 2.996], [8.983, 5.946, 13.584], [10.852, 13.387, 13.367], [9.512, 7.27, 11.109], [6.322, 9.38, 10.627], [8.747, 0.403, 10.149], [11.416, 3.099, 11.784], [10.305, 9.617, 8.611], [7.765, 7.208, 6.694], [1.437, 9.806, 2.022], [3.592, 9.23, 11.637], [0.582, 0.023, 5.622], [4.359, 12.889, 3.4], [6.352, 5.321, 8.371], [0.022, 12.368, 8.067], [10.481, 4.937, 9.764], [3.615, 1.616, 12.624], [12.662, 7.211, 12.816], [13.023, 11.413, 0.834], [7.987, 3.542, 9.981], [0.517, 3.003, 12.202], [11.398, 1.39, 9.472], [8.889, 1.671, 12.761]], "Si": [[9.044, 3.264, 4.34], [8.668, 12.267, 5.917], [6.511, 11.489, 13.707], [5.851, 7.283, 3.318], [11.521, 4.437, 3.49], [3.359, 1.972, 8.409]]}}, "notes_on_the_results": {"why_null": "Values of youngs_modulus_gpa, bulk_modulus_gpa and shear_modulus_gpa that aren't known to be sound are left out."}, "run_times": ["melt and quench on a learned NEP in LAMMPS, and an anneal on PET-MAD-S 1.6, 6 runs (97 to 103 atoms): 928 to 1,022 s each on 4 vCPUs (AMD EPYC).", "r²SCAN+rVV10 relaxation in our DFT code, 6 runs (97 to 103 atoms): 129 to 411 s each on 8 vCPUs (Intel Xeon).", "r²SCAN optical spectrum and HSE06 levels in our DFT code, 6 runs (97 to 103 atoms): 77 to 91 s each on 16 vCPUs (AMD EPYC)."]}